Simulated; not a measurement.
{"formula": "Mg3MnSe4", "space_group": "Pmn2_1", "property": "dielectric response", "method": {"name": "r²SCAN+rVV10 finite displacements for the vibrations and the Born charges, by forces and Berry phases, and HSE06 perturbation theory for the electronic permittivity, at 0 K, in its magnetic order and averaged over that order's domains", "program": "dft", "known_error": "In our tests of this method on magnetic insulators in which HSE06 gave a value, most of them with a U, the electronic permittivity was typically 5% from the measured one (12 crystals, whose mean errors reached 10%), and the static one typically 7% (15, many measured at room temperature, whose mean errors reached 21%)."}, "notes": ["The indices and the reflectance, at normal incidence, hold well below the gap and above the vibrations, and the polarisability is by Clausius and Mossotti's relation. A single permittivity is a mean over directions, and the single index and the reflectance follow from the mean electronic permittivity. The principal indices are listed lowest first, and the birefringence is their spread.", "Tensors have x along a and y in the plane of a and b, and a Born tensor is that of the atom at its site's listed position, with a row for each direction of the field. An element's sites are numbered in the structure's order.", "The listed frequencies are harmonic, at Γ and transverse, with each degenerate set given once. Stability away from Γ wasn't calculated.", "The static permittivity is for a cell that keeps its shape, so it leaves out any part from a piezoelectric strain.", "The remaining notes are on the crystal's structure and ground state.", "Without a U, the gap in r²SCAN+rVV10 of a compound with moments on an open d shell can be several times too narrow.", "r²SCAN+rVV10 can choose the wrong magnetic order, or give one to a crystal that really has none."], "caution": "Some of these results are doubtful; see the notes after them.", "values": {"static_permittivity": 6.94, "electronic_permittivity": 4.49, "ionic_permittivity": 2.45, "refractive_index": 2.12, "principal_refractive_indices": [2.109, 2.109, 2.137], "birefringence": 0.028, "reflectance_below_the_gap": 0.129, "electronic_polarisability_Å3_per_formula_unit": 26.5, "static_permittivity_tensor": [[6.77, 0, 0], [0, 6.77, 0], [0, 0, 7.28]], "electronic_permittivity_tensor": [[4.45, 0, 0], [0, 4.45, 0], [0, 0, 4.56]], "born_charges_e": [{"site": "Mg1", "mean": 1.92, "tensor": [[1.99, 0, 0], [0, 1.79, 0.05], [0, -0.12, 1.97]]}, {"site": "Mg2", "mean": 1.93, "tensor": [[1.85, -0.05, 0.08], [0.1, 1.97, -0.02], [-0.09, 0.06, 1.98]]}, {"site": "Mn", "mean": 1.84, "tensor": [[1.82, 0, 0], [0, 1.77, 0.01], [0, 0.01, 1.92]]}, {"site": "Se1", "mean": -1.9, "tensor": [[-1.77, 0, 0], [0, -2.0, -0.09], [0, -0.04, -1.91]]}, {"site": "Se2", "mean": -1.89, "tensor": [[-1.78, 0, 0], [0, -1.76, 0], [0, -0.01, -2.12]]}, {"site": "Se3", "mean": -1.92, "tensor": [[-1.98, 0.12, -0.07], [0.04, -1.87, 0.04], [-0.05, 0.01, -1.9]]}], "infrared_active_frequencies_cm-1": [72, 75, 77, 81, 82, 95, 98, 104, 105, 136, 147, 160, 162, 166, 168, 212, 213, 215, 215, 220, 268, 268, 270, 270, 274, 277, 277, 279, 280, 284, 289, 290, 296, 306], "permittivity_that_each_adds": [0.0, 0.0, 0.0, 0.0, 0.0, 0.0, 0.0, 0.0, 0.0, 0.0, 0.0, 0.0, 0.0, 0.0, 0.0, 0.18, 0.21, 0.02, 0.01, 0.2, 0.63, 0.0, 0.01, 0.0, 0.05, 0.0, 0.45, 0.44, 0.1, 0.01, 0.01, 0.02, 0.1, 0.0], "other_optical_frequencies_cm-1": [51, 54, 55, 78, 102, 135, 216, 268, 274, 276, 290], "highest_polar_longitudinal_frequency_cm-1": 337}, "structure": {"cell": {"a": 8.386, "b": 7.261, "c": 6.782}, "sites": [["Mg", "2a", 0, 0.1652, 0], ["Mg", "4b", 0.2504, 0.6671, -0.0004], ["Mn", "2a", 0, 0.8327, 0.4993], ["Se", "2a", 0, 0.1633, 0.6207], ["Se", "2a", 0, 0.8322, 0.1249], ["Se", "4b", 0.2483, 0.6678, 0.6204]], "relaxed_in": "r²SCAN+rVV10", "starting_structure": "a guess, made by putting other elements into another crystal's structure, and relaxing or resizing it with learned potentials"}, "ground_state": {"method": "r²SCAN+rVV10", "program": "dft", "energy_above_hull_meV_per_atom": 29, "magnetic_order": "antiferromagnetic"}, "notes_on_the_results": {"notes": ["Those differ slightly, which adds to the error of any difference between the runs, and can by itself fail a check.", "Perturbation theory here doesn't take r²SCAN with spin, so the electronic permittivity is HSE06's, on the same structure. The field's k-mesh was a little too coarse. So HSE06's response is corrected by half of the change that PBEsol+U shows from that mesh to a converged one, since HSE06's electronic permittivity changed by about that share in our tests. Uncorrected, the mean electronic permittivity is 4.44.", "Of the 2.45 that the ions add to the mean permittivity, 0.63 comes from the vibration at 268 cm⁻¹ (kinetic energy 77% Mg and 23% Se), 0.45 from that at 277 cm⁻¹ (77% Mg and 23% Se) and 0.44 from that at 279 cm⁻¹ (85% Mg and 15% Se). The lowest vibration that adds 0.1 or more is at 212 cm⁻¹ (64% Mn and 35% Se), and adds 0.18. The polar vibrations' mean frequency, weighted by what each adds and taken over inverse squares, is 256 cm⁻¹.", "The lowest optical vibration's kinetic energy is 66% Se, 24% Mn and 10% Mg, and the highest one's 91% Mg.", "For comparison, the crystal was relaxed again and calculated wholly in PBEsol, with a U of 3.9 eV on Mn, without dispersion forces. Its volume there is 1.0% larger. Its gap on the k-mesh is then 2.33 eV. That gives a mean electronic permittivity of 5.00 and a static one of 7.54, with the lowest vibration at 47 cm⁻¹. That relaxation, and any run in PBEsol with phonons or Berry phases, count in this record's times, but not in its values."]}, "run_times": {"this_property": ["r²SCAN+rVV10 finite-difference Γ-point phonons with their ground state (32 atoms, 16 k-points, spin-polarised): 24 min on 16 vCPUs (AMD EPYC).", "r²SCAN+rVV10 single point with Berry-phase polarisation, 49 runs (32 atoms, 36 k-points, spin-polarised): 33 s to 1.7 min each on 16 vCPUs (AMD EPYC), summing to 66 min.", "HSE06 single point (32 atoms, 8 k-points, spin-polarised): 2.4 min on 16 vCPUs (AMD EPYC).", "HSE06 DFPT permittivity and Born charges with their ground state (32 atoms, 8 k-points, spin-polarised): 99 min on 32 vCPUs (AMD EPYC).", "PBEsol+U single point, 3 runs (32 atoms, spin-polarised): from 17 s (16 k-points) to 46 s (54 k-points) on 16 vCPUs (AMD EPYC), summing to 99 s.", "PBEsol+U single point with band energies, 5 runs (32 atoms, 54 k-points, spin-polarised): from 46 s (bands at 5 k-points) to 2.6 min (bands at 59 k-points) on 16 vCPUs (AMD EPYC), summing to 7.6 min.", "PBEsol+U DFPT permittivity and Born charges with their ground state (32 atoms, 8 k-points, spin-polarised): 8.0 min on 16 vCPUs (AMD EPYC).", "PBEsol+U DFPT permittivity and Born charges with their ground state (32 atoms, 16 k-points, further k-points of its own for the field's response, spin-polarised): 3.0 min on 16 vCPUs (AMD EPYC).", "PBEsol+U relaxation (32 atoms, 16 k-points, spin-polarised, 4 steps): 26 s on 16 vCPUs (AMD EPYC).", "PBEsol+U DFPT Γ-point phonons, permittivity and Born charges with their ground state (32 atoms, 16 k-points, further k-points of its own for the field's response, spin-polarised): 9.9 min on 16 vCPUs (AMD EPYC).", "Together these used 86 vCPU-hours."]}}